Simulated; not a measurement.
{"formula": "C6H18O8P2Zn", "space_group": "C2/c", "property": "orbital make-up of the electronic states", "method": {"name": "r²SCAN+rVV10, with Löwdin's projections of the states", "program": "our DFT code", "known_error": "In our tests on 61 crystals, our DFT code and VASP agreed within 0.05 eV on a centre and 1 point on a share nine times in ten, but another choice of orbitals often changes a share by 10 to 60% of itself, and typically moves a centre by 0.1 eV, or by 0.3 for an early metal's d and 0.7 for a metal's p."}, "notes": ["Our DFT code projects the states on free atoms' orbitals, made orthogonal by Löwdin's method, and our own script averages over energy, so counts and shares are approximate.", "A shell's centre is the mean energy of the middle 80% of its filled states, over all its element's atoms, and its marks are the means around their 10% and 90% points. Its count includes its share of the bonds, so a formally empty shell has one too.", "What a shell has below the lowest energy that is counted, as in the 2s bands of N, O and F, is left out, so its count can be short.", "In our tests against measurement (in arXiv:1505.05245 and arXiv:2007.11150), r²SCAN put the d states of Zn and Cd 1.6 to 3.2 eV too high.", "Energies are from the valence-band top, and states are counted down to −12 eV, or −17 for Zn 3d. A shell may have gaps between its marks, so its centre is a mean and needn't be a level. Weight in a distant band can pull a mark far out, and the centre too.", "The shares of the highest filled and the lowest empty state are means over any states that are degenerate with them. Those within 0.3 eV can differ, since a flatter band nearby can outweigh that state.", "The remaining notes are on the crystal's structure and ground state.", "The gap in r²SCAN+rVV10 is typically 20 to 30% too narrow, by our tests."], "caution": "Some of these results are doubtful; see the notes after them.", "values": {"filled_shells": {"Zn 3d": {"electrons_per_atom": 9.9, "centre_eV": -3.54, "lower_mark_eV": -5.3, "upper_mark_eV": -1.4}, "H 1s": {"electrons_per_atom": 0.6, "centre_eV": -4.23, "lower_mark_eV": -8.4, "upper_mark_eV": -1.0}, "C 2p": {"electrons_per_atom": 3.2, "centre_eV": -3.12, "lower_mark_eV": -6.9, "upper_mark_eV": -0.7}, "P 3p": {"electrons_per_atom": 1.3, "centre_eV": -4.94, "lower_mark_eV": -8.2, "upper_mark_eV": -2.0}, "O 2p": {"electrons_per_atom": 5.1, "centre_eV": -2.89, "lower_mark_eV": -7.1, "upper_mark_eV": -0.6}}, "shares_within_0.3_eV_of_the_valence_band_top_percent": {"O 2p": 58, "C 2p": 29, "Zn 3d": 7, "H 1s": 2, "P 3p": 1, "the rest": 3}, "shares_within_0.3_eV_of_the_conduction_band_bottom_percent": {"H 1s": 24, "O 2p": 6, "C 2p": 5, "P 3p": 2, "the rest": 62}, "shares_of_the_highest_filled_state_percent": {"C 2p": 44, "O 2p": 43, "Zn 3d": 6, "H 1s": 1, "P 3p": 1, "the rest": 4}, "shares_of_the_lowest_empty_state_percent": {"H 1s": 25, "C 2p": 7, "O 2p": 5, "P 3p": 2, "the rest": 62}}, "structure": {"cell": {"a": 19.58, "b": 8.103, "c": 8.14, "beta": 101.23}, "sites": [["Zn", "4e", 0, 0.0568, 0.25], ["H", "8f", 0.0394, 0.3169, 0.5225], ["H", "8f", 0.0844, 0.3799, 0.6942], ["H", "8f", 0.0903, 0.4694, 0.9871], ["H", "8f", 0.136, 0.2411, 0.3542], ["H", "8f", 0.1667, 0.0157, 0.1701], ["H", "8f", 0.1835, 0.3841, 0.2593], ["H", "8f", 0.2122, 0.1592, 0.0681], ["H", "8f", 0.2075, 0.2709, 0.6378], ["H", "8f", 0.2459, 0.0716, 0.438], ["C", "8f", 0.1693, 0.1459, 0.1359], ["C", "8f", 0.1806, 0.2534, 0.2929], ["C", "8f", 0.2464, 0.2052, 0.4165], ["P", "8f", 0.0904, 0.1909, 0.991], ["O", "8f", 0.0291, 0.1977, 0.0826], ["O", "8f", 0.0811, 0.0697, 0.8468], ["O", "8f", 0.0806, 0.3811, 0.5727], ["O", "8f", 0.0984, 0.3668, 0.9151]], "relaxed_in": "r²SCAN+rVV10", "starting_structure": "a measured one from the Crystallography Open Database"}, "ground_state": {"method": "r²SCAN+rVV10", "program": "our DFT code", "energy_above_hull_meV_per_atom": 42, "magnetic_order": "none"}, "notes_on_the_results": {"notes": ["The rest of the states lies in shells that aren't named, such as most elements' outer s, or in no orbital, as between the atoms. At the conduction-band bottom it is so large that the named shells are a poor description. Most metals' empty p shells aren't projected on, so their neighbours' counts and shares take in part of that weight.", "The remaining notes are on the crystal's structure and ground state.", "Its volume ends 6% smaller than in the measured structure from which it began."]}, "run_times": {"this_property": ["Our DFT code, r²SCAN+rVV10 single point with density of states (70 atoms, 4×4×4 k-mesh, 448-point k-mesh for the density of states): 2.1 min on 16 vCPUs (AMD EPYC)."]}}